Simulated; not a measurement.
{"formula": "Ba4AsSBr2", "space_group": "P2/m", "property": "electric field gradients and quadrupole couplings", "method": {"name": "r²SCAN+rVV10", "program": "dft", "known_error": "In our tests on 74 crystals, 83 quadrupole couplings of various elements lay typically 10% from the measured ones, and within 25% four times in five, though small ones can be far off."}, "notes": ["The gradients are for atoms at rest. Vzz is the tensor's principal value of largest size. A coupling is the size of eQVzz/h, for the isotope's tabulated quadrupole moment Q (Stone, IAEA, INDC(NDS)-0833, 2021). A site's number counts its element's sites in the structure's order."], "caution": "Some of these results are doubtful; see the notes after them.", "structure": {"cell": {"a": 8, "b": 4.651, "c": 8.117, "beta": 109.39}, "sites": [["Ba", "2m", 0.2598, 0, 0.7771], ["Ba", "2n", 0.2432, 0.5, 0.2255], ["As", "1a", 0, 0, 0], ["S", "1e", 0.5, 0.5, 0], ["Br", "1f", 0, 0.5, 0.5], ["Br", "1g", 0.5, 0, 0.5]], "relaxed_in": "r²SCAN+rVV10", "starting_structure": "a calculated one from the Alexandria database"}, "values": {"sites": {"Ba1": {"Vzz_1e21_V_per_m2": -3.6, "asymmetry": 0.58, "isotope": "137Ba", "quadrupole_coupling_size_MHz": 20.5, "highest_NQR_line_MHz": 10.8}, "Ba2": {"Vzz_1e21_V_per_m2": 3.7, "asymmetry": 0.94, "isotope": "137Ba", "quadrupole_coupling_size_MHz": 21.1, "highest_NQR_line_MHz": 12.0}, "As": {"Vzz_1e21_V_per_m2": 2.57, "asymmetry": 0.6, "isotope": "75As", "quadrupole_coupling_size_MHz": 19.3, "highest_NQR_line_MHz": 10.2}, "S": {"Vzz_1e21_V_per_m2": -1.04, "asymmetry": 0.88, "isotope": "33S", "quadrupole_coupling_size_MHz": 1.74, "highest_NQR_line_MHz": 0.976}, "Br1": {"Vzz_1e21_V_per_m2": -2.2, "asymmetry": 0.43, "Vzz_axis": "at 28° to its shortest bond (to Ba)", "isotope": "79Br", "quadrupole_coupling_size_MHz": 16.4, "highest_NQR_line_MHz": 8.47}, "Br2": {"Vzz_1e21_V_per_m2": -2.18, "asymmetry": 0.04, "Vzz_axis": "at 43° to its shortest bond (to Ba)", "isotope": "79Br", "quadrupole_coupling_size_MHz": 16.3, "highest_NQR_line_MHz": 8.13}}}, "ground_state": {"method": "r²SCAN+rVV10", "program": "dft", "energy_above_hull_meV_per_atom": 0, "magnetic_order": "none"}, "notes_on_the_results": {"notes": ["By Löwdin's projections, Br1's p orbital along the axis of Vzz holds 1.79 electrons, and the two across it 1.79 each on average; Br2's p orbital along the axis of Vzz holds 1.79 electrons, and the two across it 1.79 each on average. These counts move charge from anions to cations, so they compare only between sites with like neighbours, and to about 0.03 electron. In our tests an imbalance of under 0.2 electron followed the gradient poorly.", "At Ba1, Ba2, As and S, a coarser mesh of k-points may change the gradient by up to a quarter, or by 0.04 × 10²¹ V/m² where it is small.", "Where the asymmetry is near 1, Vzz's sign and axis say little."]}, "run_times": {"this_property": ["r²SCAN+rVV10 single point with electric field gradients, 2 runs (8 atoms): 10 s (686 k-points) and 18 s (1,400 k-points) on 16 vCPUs (AMD EPYC).", "r²SCAN+rVV10 single point (8 atoms, 324 k-points): 21 s on 16 vCPUs (Intel Xeon).", "Together these used 13 vCPU-minutes."]}}